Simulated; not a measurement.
{"formula": "Ca2AgAl6", "space_group": "C2/m", "property": "Bader charges", "method": {"name": "r²SCAN, with Bader's analysis of the density", "program": "our DFT code", "known_error": "In our tests on over 100 crystals, our DFT code's and VASP's mean charges of an element differed by 0.01 e in the median, and by about 0.3 e at most, in perchlorates, where our DFT code's match a calculation with all the electrons."}, "notes": ["Sites are numbered by element in the order of the structure's list, and are given only where an element's atoms differ by 0.05 e or more.", "A Bader charge is not an oxidation state: in a salt it's usually smaller, and in an alloy it also counts how the atoms share the space.", "Our own script averages the atoms' charges, and gives any maximum of the density on a bond between two like atoms of a non-metal or metalloid to those atoms.", "Electrons between the atoms, as in an electride, count as an atom's unless the density has a maximum there."], "structure": {"cell": {"a": 10.024, "b": 5.884, "c": 6.357, "beta": 103.92}, "sites": [["Ca", "4i", 0.3509, 0, 0.1334], ["Ag", "2a", 0, 0, 0], ["Al", "4i", 0.1188, 0, 0.6761], ["Al", "8j", 0.1338, 0.2687, 0.3421]], "relaxed_in": "r²SCAN", "starting_structure": "a calculated one from the Alexandria database"}, "values": {"mean_charges_e": {"Ca": 1.31, "Ag": -1.78, "Al": -0.14}, "charges_of_unlike_sites_e": {"Al1": -0.17, "Al2": -0.12}, "mean_basin_volumes_Å3": {"Ca": 14.5, "Ag": 29.6, "Al": 20.6}}, "ground_state": {"method": "r²SCAN", "program": "our DFT code", "energy_above_hull_meV_per_atom": 60, "magnetic_order": "none"}, "run_times": {"this_property": ["Our DFT code, r²SCAN single point with Bader charges (9 atoms, 540 k-points): 11 s on 16 vCPUs (Intel Xeon)."]}}